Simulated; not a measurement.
{"formula": "Bi3TiNbO9", "space_group": "P2_1", "property": "refractive index and optical absorption", "method": {"name": "r²SCAN by independent particles, moved to HSE06's gap, without excitons, local fields, phonons or spin–orbit coupling", "program": "dft", "known_error": "In our tests on 54 crystals with direct gaps over 1.2 eV, it missed the refractive index measured below the gap by 3% on average, while Abbe numbers were about a quarter too high, and absorption near the edge was often only half the measured."}, "notes": ["If p, d or f levels of Bi form a band edge, spin–orbit coupling mixes them, which can brighten a weak or forbidden transition, though not one that parity forbids, and can shrink the spread between polarisations.", "The onsets share the error of HSE06's gap. In our tests on 25 oxides of early transition metals to which it gave 2 to 4 eV, HSE06 missed the measured gap, mostly an edge of absorption, by 0.4 eV on average, and was usually too wide.", "Coordinates of k are in the reciprocal axes of the conventional cell.", "The remaining notes are on the crystal's structure and ground state.", "With spin–orbit coupling a gap in r²SCAN is usually too narrow, so it needn't be nearer the real one than the gap without."], "caution": "Some of these results are doubtful; see the notes after them.", "structure": {"cell": {"a": 5.398, "b": 5.459, "c": 12.936, "beta": 101.56}, "sites": [["Bi", "2a", 0.0239, -0.0077, 0.1], ["Bi", "2a", 0.2587, 1, 0.4989], ["Bi", "2a", 0.43, 0.9779, 0.8978], ["Ti", "2a", 0.333, 0.5506, 0.6745], ["Nb", "2a", 0.1662, 0.5527, 0.3247], ["O", "2a", 0.0331, 0.5564, 0.1819], ["O", "2a", 0.0304, 0.7925, 0.6309], ["O", "2a", 0.0959, 0.2942, 0.6327], ["O", "2a", 0.2386, 0.7611, -0.0006], ["O", "2a", 0.2602, 0.2611, -0.0001], ["O", "2a", 0.3257, 0.5961, 0.4998], ["O", "2a", 0.3404, 0.5723, 0.8134], ["O", "2a", 0.3676, 0.8733, 0.33], ["O", "2a", 0.4708, 0.3715, 0.3302]], "relaxed_in": "r²SCAN", "starting_structure": "a calculated one from the Materials Project"}, "values": {"refractive_index_at_long_wavelengths": 2.36, "electronic_permittivity": 5.58, "refractive_index_at_589_nm": 2.45, "refractive_index_at_589_nm_by_polarisation": {"nearly perpendicular to the ab plane": 2.42, "along b": 2.43, "at 5° from a": 2.48}, "birefringence_at_long_wavelengths": 0.05, "birefringence_at_589_nm": 0.059, "abbe_number": 23, "onset_of_direct_absorption_at_1_per_μm_eV": 4.09, "onset_above_band_gap_eV": 0.17, "onset_of_direct_absorption_at_10_per_μm_eV": 4.75, "direct_absorption_at_589_nm_per_μm": 0, "efficiency_of_an_ideal_solar_cell_0.5_μm_thick_by_direct_absorption_percent": 0.0}, "ground_state": {"method": "r²SCAN", "program": "dft", "energy_above_hull_meV_per_atom": 0, "magnetic_order": "none"}, "notes_on_the_results": {"notes": ["Every transition is moved up by 1.01 eV, which makes the least direct gap 4.08 eV, as in HSE06. The band gap in HSE06 is 3.92 eV, and without phonons nothing is absorbed between the two.", "The transition across r²SCAN's least direct gap, at a point near k = (0.09, 0, −0.19), is weak: its Kane energy 2|p|²/m is 0.12 eV, as a mean over polarisations. The first transition at that point whose mean Kane energy is 1 eV or more lies 1.14 eV higher.", "Some polarisation reaches 1 per μm at 4.08 eV, and at 4.34 eV all of them do, a spread of 0.27 eV. The first polarisation lies along a and the last perpendicular to the ab plane, 90° apart.", "Up to 11 eV, the mean ε₂, smoothed, has peaks of 9.0 at 5.8 eV and 8.8 at 6.7 eV.", "Spin–orbit coupling, which is left out, narrows the least direct gap by 0.37 eV, and may move the onsets by as much.", "The remaining notes are on the crystal's structure and ground state.", "Without spin–orbit coupling, a wide gap in r²SCAN of an oxide of Bi is typically within about 10% of the measured edge of absorption."]}, "run_times": {"this_property": ["HSE06 single point with band energies (28 atoms, 30 k-points, bands at 9 k-points): 2.9 min on 16 vCPUs (AMD EPYC).", "r²SCAN single point with independent-particle optics (28 atoms, 48 k-points, 102 empty bands): 20 min on 4 vCPUs (AMD EPYC).", "r²SCAN single point with independent-particle optics (28 atoms, 48 k-points, 1 k-point for the optics, 64 empty bands): 28 s on 16 vCPUs (AMD EPYC).", "Together these used 2.3 vCPU-hours."]}}